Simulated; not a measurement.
{"material": "amorphous Tm₂O₃ on monolayer MoS₂", "family": "amorphous insulators on monolayer channels", "design": {"channel": "MoS2", "host": "Tm", "guest": null, "share": 0.3, "nitrogen": 0}, "what": "one periodic stack of amorphous Tm₂O₃ and monolayer MoS₂, with two interfaces", "formula": "Mo12Tm44H8O70S24", "method": "A stack is periodic, with one perfect trigonal prismatic sheet of 12 formula units between the two faces of a film of the insulator. The film was melted and quenched alone by the learned potential PET-MAD, with every mass set to 25 u, and four hydrogens on each face, which extra anions balance (two H₂O in an oxide). Restraints kept it within 21 Å, the anions apart, and each hydrogen on an anion near its face. That potential, with D3's dispersion, laid the sheet on the film and set the stack's height. Then r²SCAN+rVV10 relaxed its atoms for up to about eight steps at Γ, and r²SCAN at one other k-point lined up the sheet and the film's middle by the potentials at their atoms. The insulator's edges are medians over 6 cells of the glass alone, which PET-MAD quenched and r²SCAN relaxed. They are from PBE0 with 1/ε∞ of exact exchange, in one snapshot of PET-MAD's zero-point and 300 K vibrations. The sheet is cut from the 2H crystal, as r²SCAN+rVV10 relaxes that. Its edges are the free sheet's in HSE06, each moved as spin–orbit coupling moves r²SCAN's. The code is our DFT code, but for the crystal, the spin–orbit shifts and the glass's ε∞, which are VASP's.", "check_against_measurements": {"summary": "This method failed its check, against 20 barriers for holes by photoemission on MoS₂ and WS₂ of one or more layers. A change of insulator was 1.31 eV off (root mean square), where 0.5 was allowed and predicting no change gives 1.28. The values were 1.0 eV off, and the worst, one each of TiO₂ and ZnO, 2.5 eV. Three changes of channel on silica were 0.95 eV off, against 0.57. Six conduction edges by internal photoemission were from 0.4 eV too low to 1.4 eV too high. These figures are from before hydrogen was tethered to the anions in the melt. The channel's gap, which the barrier for electrons subtracts, is unchecked, as are the density, the permittivity and the bonds.", "properties": {}}, "known_limit": "Where our DFT code holds a lanthanide's 4f shell in the core, it uses pslibrary's PAW files with an added f projector. That projector was set by agreement with VASP, so a repeat in VASP isn't wholly independent.", "caveats": ["The barriers rest on the dipoles of the film's faces, which the potential and the assumed amount of hydrogen set, and the standard errors leave that out. The potential feels no long-range field, and nothing keeps a film unpolarised. So a stack's barriers are for the film's middle, between faces whose own can differ by 2 eV. An insulator that is grown on a sheet may meet it quite differently, and its screening of the sheet's gap isn't included.", "A stack has a gap if r²SCAN gives it over 0.3 eV at its one k-point. The others are averaged in, and the mean is unsound if they are the majority.", "The learned potential treated Tm as Lu. DFT has Tm with its 4f shell in the core, so the edges leave out any 4f levels.", "By our own rule, a cell is partly crystallised if its cations' strongest Bragg peak is over half a perfect crystal's. Glassy ones have 0.15 to 0.4 of it, and some lie between.", "The hybrid's gaps of these glasses can miss those of real films by about 2 eV either way. Silica's is 9.9 eV against a measured 8.9 (Afanas'ev and Stesmans, 2000).", "The quick quench leaves defects in some films, such as molecules of water, or silicon with under four anions."], "this_stack": {"electron_barrier_ev": 3.393, "hole_barrier_ev": 0.174, "r2scan_gap_at_one_k_point_ev": 0.87}, "mean_of_all_stacks": {"electron_barrier_ev": 3.193, "hole_barrier_ev": 0.374, "percent_with_a_gap": 100.0}, "partly_crystallised": false, "strongest_bragg_peak_of_the_cations": 0.405, "closest_pair_across_without_hydrogen": {"atoms": "S–O", "angstrom": 2.79}, "hydrogens_on_no_anion": 0, "oxygens_with_two_or_more_hydrogens": 0, "quench_ps": 14.7, "structure_from_learned_potential": {"lattice_angstrom": [[11.0, 0.0, 0.0], [-5.5, 9.526, 0.0], [0.0, 0.0, 23.697]], "sites_fractional": [["Mo", 0.1712, 0.6659, 0.064], ["S", 0.8373, 0.3346, 0.9984], ["S", 0.8402, 0.3343, 0.1301], ["Mo", 0.3413, 0.0033, 0.0638], ["S", 0.0042, 0.6658, 0.9987], ["S", 0.0069, 0.6674, 0.1306], ["Mo", 0.1738, 0.1684, 0.0635], ["S", 0.8376, 0.8322, 0.9993], ["S", 0.8391, 0.8354, 0.1306], ["Mo", 0.3406, 0.5021, 0.0653], ["S", 0.0053, 0.1676, 0.9979], ["S", 0.0069, 0.1713, 0.1267], ["Mo", 0.5092, 0.8329, 0.0656], ["S", 0.1756, 0.5025, 0.998], ["S", 0.1727, 0.5021, 0.13], ["Mo", 0.5069, 0.3347, 0.0659], ["S", 0.1709, 0.9982, 0.9988], ["S", 0.1733, 0.0001, 0.1291], ["Mo", 0.6717, 0.6668, 0.0661], ["S", 0.3431, 0.3374, 0.9998], ["S", 0.3376, 0.3332, 0.1306], ["Mo", 0.8388, 0.0005, 0.0645], ["S", 0.5076, 0.6671, 0.9999], ["S", 0.5054, 0.6664, 0.132], ["Mo", 0.6722, 0.1679, 0.0651], ["S", 0.342, 0.8332, 0.0002], ["S", 0.3412, 0.8361, 0.1273], ["Mo", 0.8395, 0.5009, 0.0652], ["S", 0.5077, 0.1704, 0.9992], ["S", 0.5055, 0.1673, 0.1308], ["Mo", 0.0043, 0.8318, 0.0647], ["S", 0.6728, 0.5014, 0.0005], ["S", 0.674, 0.5012, 0.1319], ["Mo", 0.0065, 0.3369, 0.0628], ["S", 0.6725, 0.0, 0.0006], ["S", 0.6743, 0.0024, 0.1316], ["Tm", 0.2927, 0.7817, 0.406], ["O", 0.03, 0.3127, 0.2432], ["O", 0.1411, 0.357, 0.4785], ["Tm", 0.8083, 0.5568, 0.5302], ["Tm", 0.1289, 0.5373, 0.2848], ["O", 0.7805, 0.8578, 0.4168], ["O", 0.0558, 0.7482, 0.8441], ["O", 0.4962, 0.2484, 0.4262], ["O", 0.3295, 0.9442, 0.3451], ["O", 0.4175, 0.5955, 0.5235], ["O", 0.9301, 0.4264, 0.7832], ["Tm", 0.289, 0.903, 0.7075], ["O", 0.6506, 0.5771, 0.4816], ["Tm", 0.5909, 0.4642, 0.4023], ["Tm", 0.935, 0.8, 0.6254], ["O", 0.6223, 0.0063, 0.645], ["Tm", 0.6632, 0.9313, 0.7199], ["Tm", 0.9693, 0.3006, 0.7183], ["Tm", 0.1401, 0.1615, 0.4894], ["O", 0.6555, 0.0467, 0.8729], ["O", 0.2967, 0.2785, 0.5534], ["Tm", 0.6355, 0.5973, 0.685], ["O", 0.914, 0.7579, 0.2578], ["Tm", 0.3068, 0.1106, 0.3827], ["Tm", 0.9244, 0.2841, 0.5081], ["O", 0.5871, 0.3739, 0.6882], ["Tm", 0.6132, 0.2088, 0.4934], ["Tm", 0.4675, 0.5872, 0.3096], ["O", 0.0956, 0.9037, 0.6886], ["O", 0.7383, 0.6014, 0.7688], ["Tm", 0.8458, 0.9015, 0.2779], ["Tm", 0.3369, 0.6507, 0.7313], ["O", 0.425, 0.1024, 0.6677], ["O", 0.102, 0.9702, 0.5682], ["O", 0.0849, 0.6996, 0.3465], ["Tm", 0.9528, 0.5261, 0.4045], ["O", 0.3074, 0.7923, 0.5036], ["Tm", 0.054, 0.5808, 0.65], ["O", 0.2586, 0.7691, 0.2463], ["O", 0.3112, 0.052, 0.7808], ["Tm", 0.5853, 0.739, 0.4676], ["Tm", 0.0315, 0.0585, 0.7143], ["O", 0.892, 0.4548, 0.2719], ["Tm", 0.5057, 0.4814, 0.5612], ["O", 0.5696, 0.4682, 0.308], ["Tm", 0.3013, 0.1159, 0.6008], ["Tm", 0.642, 0.2312, 0.6307], ["O", 0.8274, 0.9001, 0.668], ["O", 0.8954, 0.0918, 0.3235], ["O", 0.0364, 0.3698, 0.8702], ["O", 0.118, 0.2499, 0.7634], ["O", 0.164, 0.4771, 0.688], ["O", 0.4265, 0.4879, 0.6416], ["Tm", 0.2214, 0.4371, 0.3961], ["O", 0.7575, 0.1625, 0.4472], ["O", 0.8047, 0.5893, 0.3718], ["Tm", 0.3929, 0.2451, 0.7299], ["Tm", 0.0974, 0.5803, 0.831], ["O", 0.0124, 0.389, 0.3547], ["Tm", 0.4752, 0.8864, 0.3031], ["O", 0.9959, 0.9424, 0.7906], ["Tm", 0.1443, 0.8394, 0.5169], ["O", 0.5158, 0.8589, 0.402], ["Tm", 0.8302, 0.2345, 0.8369], ["O", 0.5492, 0.7131, 0.7194], ["Tm", 0.7533, 0.425, 0.7454], ["Tm", 0.201, 0.3533, 0.6275], ["Tm", 0.2131, 0.3575, 0.8348], ["O", 0.0454, 0.9581, 0.337], ["O", 0.6162, 0.8004, 0.2834], ["O", 0.1461, 0.6926, 0.7424], ["O", 0.8905, 0.6298, 0.6823], ["O", 0.1604, 0.9798, 0.448], ["O", 0.0177, 0.0529, 0.2299], ["O", 0.6191, 0.3553, 0.5606], ["O", 0.4574, 0.5532, 0.3983], ["O", 0.6309, 0.8784, 0.5383], ["Tm", 0.8457, 0.2508, 0.2942], ["Tm", 0.943, 0.817, 0.4047], ["O", 0.947, 0.1049, 0.5234], ["O", 0.4579, 0.8934, 0.755], ["O", 0.1971, 0.1778, 0.8832], ["O", 0.9827, 0.182, 0.65], ["Tm", 0.489, 0.0405, 0.8203], ["O", 0.4198, 0.4032, 0.7912], ["Tm", 0.7813, 0.5549, 0.2825], ["O", 0.1551, 0.5766, 0.4366], ["O", 0.8399, 0.3615, 0.672], ["O", 0.3206, 0.6678, 0.3358], ["O", 0.0085, 0.6769, 0.5767], ["O", 0.8195, 0.1147, 0.7644], ["Tm", 0.7304, 0.0164, 0.3899], ["O", 0.2812, 0.5751, 0.8134], ["O", 0.9753, 0.6966, 0.4663], ["O", 0.2346, 0.1962, 0.6701], ["Tm", 0.1192, 0.1964, 0.3022], ["O", 0.1994, 0.2288, 0.3931], ["O", 0.6462, 0.0867, 0.3162], ["O", 0.0737, 0.4436, 0.5792], ["O", 0.4357, 0.0591, 0.5501], ["Tm", 0.1554, 0.9748, 0.8493], ["O", 0.8244, 0.4112, 0.4764], ["Tm", 0.1369, 0.8643, 0.2873], ["O", 0.7199, 0.6425, 0.5964], ["O", 0.7501, 0.1909, 0.5633], ["O", 0.3419, 0.9798, 0.8872], ["Tm", 0.9601, 0.7461, 0.7633], ["O", 0.2843, 0.1357, 0.2874], ["O", 0.2898, 0.7654, 0.6384], ["O", 0.6444, 0.2461, 0.8011], ["Tm", 0.4609, 0.887, 0.5779], ["Tm", 0.2213, 0.5678, 0.5193], ["Tm", 0.802, 0.028, 0.5927], ["O", 0.2561, 0.4237, 0.301], ["H", 0.032, 0.2884, 0.2043], ["H", 0.3697, 0.2004, 0.2684], ["H", 0.0662, 0.0358, 0.2001], ["H", 0.271, 0.7802, 0.2056], ["H", 0.6508, 0.9894, 0.9043], ["H", 0.2404, 0.201, 0.9198], ["H", 0.3476, 0.9402, 0.9225], ["H", 0.5127, 0.4785, 0.8011]]}, "structure_after_r2scan": {"lattice_angstrom": [[11.0, 0.0, 0.0], [-5.5, 9.526, 0.0], [0.0, 0.0, 23.697]], "sites_fractional": [["Mo", 0.2144, 0.6711, 0.0617], ["S", 0.8798, 0.3375, 0.9943], ["S", 0.8812, 0.3385, 0.1266], ["Mo", 0.3814, 0.0056, 0.0617], ["S", 0.0482, 0.671, 0.9952], ["S", 0.0463, 0.67, 0.1273], ["Mo", 0.2151, 0.1729, 0.0614], ["S", 0.8815, 0.8378, 0.9953], ["S", 0.8812, 0.8378, 0.1265], ["Mo", 0.3815, 0.506, 0.0622], ["S", 0.0489, 0.173, 0.9945], ["S", 0.05, 0.1761, 0.1252], ["Mo", 0.5506, 0.8384, 0.0622], ["S", 0.2158, 0.5063, 0.995], ["S", 0.2132, 0.5048, 0.1279], ["Mo", 0.5487, 0.3386, 0.0623], ["S", 0.2132, 0.0051, 0.9965], ["S", 0.2138, 0.0047, 0.1279], ["Mo", 0.7145, 0.6707, 0.0617], ["S", 0.3832, 0.3403, 0.9965], ["S", 0.3815, 0.339, 0.1281], ["Mo", 0.8833, 0.0064, 0.0614], ["S", 0.5485, 0.6717, 0.9959], ["S", 0.5488, 0.6712, 0.1283], ["Mo", 0.7146, 0.1716, 0.0614], ["S", 0.3833, 0.8378, 0.9967], ["S", 0.3838, 0.8396, 0.1267], ["Mo", 0.8806, 0.5043, 0.0611], ["S", 0.5476, 0.1721, 0.9958], ["S", 0.5484, 0.1714, 0.128], ["Mo", 0.0477, 0.8373, 0.0615], ["S", 0.7139, 0.5042, 0.9956], ["S", 0.7154, 0.5048, 0.1283], ["Mo", 0.0478, 0.3399, 0.0601], ["S", 0.7163, 0.0048, 0.9963], ["S", 0.7175, 0.0066, 0.1281], ["Tm", 0.2701, 0.7823, 0.4065], ["O", 0.9955, 0.2976, 0.2391], ["O", 0.1292, 0.3607, 0.479], ["Tm", 0.7951, 0.5623, 0.5333], ["Tm", 0.1117, 0.5265, 0.2789], ["O", 0.7571, 0.8429, 0.3951], ["O", 0.0612, 0.7537, 0.847], ["O", 0.4779, 0.2475, 0.4285], ["O", 0.3136, 0.9452, 0.3432], ["O", 0.4116, 0.615, 0.5293], ["O", 0.9225, 0.4178, 0.7883], ["Tm", 0.2795, 0.9037, 0.7069], ["O", 0.6347, 0.5818, 0.4831], ["Tm", 0.5716, 0.4625, 0.4051], ["Tm", 0.9279, 0.8053, 0.6279], ["O", 0.6097, 0.0013, 0.644], ["Tm", 0.6571, 0.9318, 0.7205], ["Tm", 0.9637, 0.3022, 0.721], ["Tm", 0.1299, 0.1662, 0.4894], ["O", 0.6462, 0.0274, 0.8736], ["O", 0.2856, 0.291, 0.553], ["Tm", 0.6344, 0.5961, 0.6899], ["O", 0.892, 0.7665, 0.2628], ["Tm", 0.2911, 0.1109, 0.3826], ["Tm", 0.9107, 0.2888, 0.5102], ["O", 0.5767, 0.3704, 0.6948], ["Tm", 0.5958, 0.21, 0.4969], ["Tm", 0.4457, 0.5821, 0.3103], ["O", 0.0803, 0.8997, 0.6941], ["O", 0.7323, 0.5968, 0.7764], ["Tm", 0.8131, 0.8975, 0.2951], ["Tm", 0.3338, 0.6485, 0.7252], ["O", 0.4122, 0.1056, 0.6684], ["O", 0.0973, 0.9794, 0.5697], ["O", 0.0605, 0.7196, 0.3561], ["Tm", 0.9339, 0.5235, 0.4083], ["O", 0.2955, 0.7926, 0.5015], ["Tm", 0.036, 0.5779, 0.6519], ["O", 0.234, 0.7633, 0.2439], ["O", 0.3077, 0.055, 0.7817], ["Tm", 0.5655, 0.736, 0.4648], ["Tm", 0.0176, 0.0568, 0.7174], ["O", 0.8821, 0.4615, 0.2667], ["Tm", 0.4939, 0.4911, 0.5658], ["O", 0.5516, 0.4665, 0.3091], ["Tm", 0.3017, 0.1294, 0.5981], ["Tm", 0.6317, 0.2309, 0.6348], ["O", 0.817, 0.9024, 0.6688], ["O", 0.8815, 0.1038, 0.3304], ["O", 0.0411, 0.3685, 0.8736], ["O", 0.1315, 0.2556, 0.7636], ["O", 0.15, 0.4748, 0.6873], ["O", 0.4124, 0.4853, 0.6484], ["Tm", 0.1996, 0.4385, 0.3957], ["O", 0.7432, 0.1756, 0.4465], ["O", 0.7842, 0.5771, 0.3735], ["Tm", 0.3712, 0.2479, 0.7295], ["Tm", 0.0975, 0.5822, 0.8288], ["O", 0.9975, 0.3982, 0.3524], ["Tm", 0.4543, 0.8813, 0.3039], ["O", 0.9879, 0.943, 0.7955], ["Tm", 0.1361, 0.8446, 0.5195], ["O", 0.4948, 0.8552, 0.3993], ["Tm", 0.8308, 0.2246, 0.8406], ["O", 0.5501, 0.7151, 0.7241], ["Tm", 0.7405, 0.4166, 0.7533], ["Tm", 0.1824, 0.348, 0.6269], ["Tm", 0.2224, 0.3651, 0.8355], ["O", 0.0394, 0.9706, 0.3389], ["O", 0.5875, 0.7926, 0.28], ["O", 0.1314, 0.6874, 0.7423], ["O", 0.8723, 0.63, 0.6849], ["O", 0.1496, 0.9796, 0.4477], ["O", 0.9648, 0.049, 0.231], ["O", 0.595, 0.3514, 0.5647], ["O", 0.435, 0.5518, 0.3997], ["O", 0.6279, 0.8913, 0.5302], ["Tm", 0.8266, 0.253, 0.2965], ["Tm", 0.9365, 0.8136, 0.4037], ["O", 0.9335, 0.1065, 0.5209], ["O", 0.448, 0.8917, 0.7539], ["O", 0.2221, 0.1911, 0.8877], ["O", 0.9685, 0.1822, 0.6512], ["Tm", 0.4824, 0.037, 0.8204], ["O", 0.4273, 0.3967, 0.8006], ["Tm", 0.7661, 0.5569, 0.2843], ["O", 0.1368, 0.5766, 0.4378], ["O", 0.8291, 0.3607, 0.6778], ["O", 0.2913, 0.6604, 0.3351], ["O", 0.9989, 0.6813, 0.5789], ["O", 0.8264, 0.1088, 0.7671], ["Tm", 0.7097, 0.0199, 0.3936], ["O", 0.279, 0.5744, 0.8093], ["O", 0.958, 0.699, 0.4701], ["O", 0.2148, 0.1889, 0.6672], ["Tm", 0.1004, 0.1905, 0.3045], ["O", 0.1876, 0.2334, 0.3923], ["O", 0.629, 0.0811, 0.3174], ["O", 0.0553, 0.4419, 0.5797], ["O", 0.4182, 0.05, 0.5491], ["Tm", 0.1542, 0.9807, 0.8493], ["O", 0.8092, 0.4145, 0.4811], ["Tm", 0.1202, 0.8659, 0.2892], ["O", 0.7081, 0.6448, 0.5992], ["O", 0.7362, 0.1922, 0.5649], ["O", 0.3428, 0.9902, 0.8907], ["Tm", 0.953, 0.7452, 0.7663], ["O", 0.2604, 0.1276, 0.2831], ["O", 0.2819, 0.7611, 0.6392], ["O", 0.6488, 0.2392, 0.8106], ["Tm", 0.4512, 0.8802, 0.5753], ["Tm", 0.2071, 0.5697, 0.5211], ["Tm", 0.7925, 0.0302, 0.5928], ["O", 0.2353, 0.4181, 0.2965], ["H", 0.9873, 0.2202, 0.2154], ["H", 0.3468, 0.1911, 0.2639], ["H", 0.9879, 0.9864, 0.2116], ["H", 0.2476, 0.7793, 0.2038], ["H", 0.6473, 0.9433, 0.8834], ["H", 0.3186, 0.2235, 0.8987], ["H", 0.3454, 0.9298, 0.9192], ["H", 0.5219, 0.4762, 0.8046]]}, "definitions": "The barrier for holes is the channel's valence edge less the insulator's, and that for electrons is the insulator's conduction edge less the channel's. By our own rule, the glass's valence edge passes over one filled level for every 20 anions, which in oxides usually puts it 0.2 to 0.7 eV under the highest, and with nitrogen can put it further. Its conduction edge passes over up to as many empty levels that are spread over fewer than ten atoms.", "run_times": ["r²SCAN and HSE06 on the channel in our DFT code, 2 runs (3 to 12 atoms): 8 to 30 s each on 16 vCPUs (AMD EPYC, Intel Xeon).", "melt, quench and vibrations of the glass with PET-MAD, 6 runs (100 atoms): 1,040 to 2,305 s each on 4 vCPUs (AMD EPYC, Intel Xeon).", "r²SCAN relaxation of the glass in our DFT code, 6 runs (100 atoms): 101 to 878 s each on 16 vCPUs (AMD EPYC, Intel Xeon).", "levels of the glass in our DFT code, once with HSE06 and twice with dielectric-dependent PBE0, 6 runs (100 atoms): 205 to 472 s each on 16 vCPUs (AMD EPYC, Intel Xeon).", "melt and quench of the film with PET-MAD, 16 runs (122 atoms): 722 to 2,474 s each on 4 vCPUs (AMD EPYC, Intel Xeon).", "relaxation of the sheet on the film with PET-MAD and D3, 16 runs (158 atoms): 366 to 921 s each on 4 vCPUs (AMD EPYC).", "r²SCAN+rVV10 relaxation of the stack in our DFT code, 16 runs (158 atoms): 73 to 253 s each on 16 vCPUs (AMD EPYC, Intel Xeon)."]}